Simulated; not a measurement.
{"formula": "CrB4", "space_group": "Immm", "property": "phonon-limited electrical resistivity", "method": {"name": "An attempt at harmonic phonons and their coupling to the electrons by linear response in r²SCAN, without spin–orbit coupling", "program": "dft", "known_error": "In our tests, several metals that have been made had an imaginary phonon in PBEsol, and of the 48 that didn't, three had one in r²SCAN."}, "notes": ["The remaining notes are on the crystal's structure and ground state.", "A real form can lie above another if it is made at high pressure or temperature. DFT can also misrank two forms, as r²SCAN puts rutile above anatase, and hcp Co above bcc.", "r²SCAN puts the magnetic metals Cr, Fe and Co too low in energy beside many of their compounds, so one that has been made can seem unstable, most of all where that element is among its competing phases."], "caution": "The crystal's structure or ground state is in some doubt; see the notes after the results.", "structure": {"cell": {"a": 2.85, "b": 4.731, "c": 5.46}, "sites": [["Cr", "2a", 0, 0, 0], ["B", "8l", 0, 0.1961, 0.3422]], "relaxed_in": "r²SCAN", "starting_structure": "a calculated one from the Materials Project"}, "values": {"resistivity_300K_microohm_cm": null}, "ground_state": {"method": "r²SCAN", "program": "dft", "energy_above_hull_meV_per_atom": 9, "magnetic_order": "none"}, "notes_on_the_results": {"notes": ["No value is given. In r²SCAN it has an imaginary harmonic phonon, of 19.5i meV at q = (0, 0, 1) in the reciprocal axes of the cell that is given. The crystal may distort, or be held by its atoms' own motion, or the functional may be wrong. In that phonon, B has 100% of the atoms' mean square displacement. That displacement is 54% along b and 46% along c. Of the mean square motion between B and its nearest neighbours (B), nearly all is across the bonds. The run stops at the first phonon past about 2.5i meV, so any that it hadn't reached may be more strongly imaginary. There were 2 runs, in which the phonons' mesh, the k-points and the Fermi surface's mesh stood for supercells of the following widths. At 13, 39 and 104 Å, some phonons came out imaginary between the calculated wavevectors. At 16, 33 and 98 Å, a calculated phonon was imaginary, at 19.5i meV.", "The remaining notes are on the crystal's structure and ground state.", "The crystal lies 9 meV per atom above another structure of this formula, one from the Materials Project in space group Pnnm."]}, "run_times": {"this_property": ["r²SCAN single point, 2 runs (5 atoms): 6 s (256 k-points) and 12 s (2,592 k-points) on 4 vCPUs (AMD EPYC).", "r²SCAN relaxation (5 atoms, 1,215 k-points, 4 steps): 9 s on 4 vCPUs (AMD EPYC).", "r²SCAN DFPT electron–phonon coupling with its ground state, Boltzmann resistivity and Eliashberg equations, stopped early after an imaginary phonon, 2 runs (5 atoms): 4.3 min (864 k-points, 108-point q-mesh) and 54 min (1,215 k-points, 45-point q-mesh) on 60 vCPUs (Intel Xeon).", "Together these used 59 vCPU-hours."]}}